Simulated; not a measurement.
{"formula": "Ca3Ag2Al4", "space_group": "C2/m", "property": "plasma frequency and Fermi velocity", "method": {"name": "r²SCAN", "program": "The DFT code and BoltzTraP2 26.3.1", "known_error": "In our tests on 28 metals, its plasma frequencies missed the measured ones by 13% in the median and were mostly too high, most of all in the magnets Fe and FeSn, at 1.7 and 2.6 times the measured."}, "notes": ["BoltzTraP2 interpolated the bands from 850 irreducible k-points. The sums over the Fermi surface are at 300 K, without spin–orbit coupling. The plasma frequency is Drude's, unscreened. All electrons are taken to have one mean free path λ, which isn't calculated. Correlations that make electrons heavier are left out."], "structure": {"cell": {"a": 10.953, "b": 4.595, "c": 8.865, "beta": 113.8}, "sites": [["Ca", "2a", 0, 0, 0], ["Ca", "4i", 0.3163, 0, 0.3555], ["Ag", "4i", 0.412, 0, 0.7407], ["Al", "4i", 0.0126, 0, 0.3566], ["Al", "4i", 0.2568, 0, 0.9204]], "relaxed_in": "r²SCAN", "starting_structure": "a calculated one from the Alexandria database"}, "values": {"plasma_frequency_eV": 3.57, "rms_fermi_velocity_1e5_m_per_s": 5.22, "resistivity_times_mean_free_path_1e-16_ohm_m2": 21.6, "lowest_plasma_frequency_eV": 2.81, "highest_plasma_frequency_eV": 4.28, "resistivity_times_mean_free_path_along_best_axis_1e-16_ohm_m2": 15.3, "resistivity_times_mean_free_path_along_worst_axis_1e-16_ohm_m2": 33.5}, "ground_state": {"method": "r²SCAN", "program": "dft", "energy_above_hull_meV_per_atom": 42, "magnetic_order": "none"}, "notes_on_the_results": {"notes": ["The plasma frequency is 4.28 eV along b, 3.48 at 9° from c and 2.81 at 9° from the normal to the bc plane, with a root mean square of 3.57. On their own k-mesh, these sums have 0.41 states per eV and atom at the Fermi level.", "The resistivity times λ is 15.3 × 10⁻¹⁶ Ω m² along b, 23.0 at 9° from c and 33.5 at 9° from the normal to the bc plane, with a harmonic mean of 21.6."]}, "run_times": {"this_property": ["r²SCAN single point with band energies, 5 runs (9 atoms, 240 k-points): from 9 s (bands at 116 k-points) to 23 s (bands at 850 k-points) on 16 vCPUs (AMD EPYC), summing to 83 s.", "BoltzTraP2, band interpolation and Boltzmann transport, 3 runs (9 atoms, 5 bands): from 5 s (116 irreducible k-points) to 9 s (850 irreducible k-points) on 4 vCPUs (AMD EPYC), summing to 21 s.", "Together these used 24 vCPU-minutes."]}}